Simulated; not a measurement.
{"formula": "Ca2NiAl4Si2", "space_group": "I4/mmm", "property": "optical response and colour of a metal", "method": {"name": "r²SCAN", "program": "dft", "known_error": "In our tests on 21 metals, its reflectance near 633 nm missed the measured one by 4 percentage points in the median, but by 19 to 28 in copper, TiN and AuAl₂, and in an earlier test by 38 in VN."}, "notes": ["The spectrum is that of independent particles, without local fields or spin–orbit coupling. The free electrons' damping isn't calculated, but taken as 0.1 eV. The transitions between bands are smeared by 0.1 eV, and their lifetimes, which would smooth peaks and dips, are left out.", "A reflectance is a flat surface's at normal incidence, and the colour is that of its mirror reflection in daylight. They and ε are means over polarisations. The film is free-standing and has that mean ε, and the sunlight is AM1.5G. The sphere is far smaller than the wavelength, and a value for a range is a mean over photon energy. The dip is the lowest clear local minimum from 390 to 750 nm, and its place is only rough.", "The lowest plasmon is taken as the first energy at which ε₁ rises through zero with an ε₂ under 2, or under 5 if that zero is sharp. The strongest peak of energy loss can lie far higher. Over 8 eV ε₁ often grazes zero, so the plasmon can be many eV wide, and another zero could have counted. Its energy hasn't been tested against measurement."], "values": {"unscreened_plasma_energy_of_free_electrons_eV": 2.26, "least_unscreened_plasma_energy_over_polarisations_eV": 1.45, "polarisation_of_plasmon_and_onset": "across c", "lowest_plasmon_eV": 15.07, "interband_onset_eV": null, "reflectance_percent": {"450 nm": 51, "550 nm": 49, "633 nm": 48, "650 nm": 48}, "permittivity_at_633_nm": {"ε1": 17, "ε2": 20}, "dip_in_reflectance": {"wavelength_nm": 430, "reflectance_percent": 50}, "interband_ε2": {"0.5 eV": 19, "0.75 eV": 18, "1 eV": 14, "1.25 eV": 8.7, "1.5 eV": 9.2, "2 eV": 20, "3 eV": 21, "5 eV": 8.1}, "colour_CIELAB": {"L*": 76, "a*": -2, "b*": -2, "C*": 3}, "sunlight_absorbed_by_an_opaque_piece_percent": 53, "daylight_through_a_10_nm_film_percent": 19, "width_of_hyperbolic_range_eV": 0.0, "absorption_of_a_small_sphere_in_water_um2_per_um3": {"400 to 700 nm": 8.8, "700 to 1350 nm": 4.1}, "mean_interband_ε2_from_800_to_2500_nm": 13}, "structure": {"cell": {"a": 4.121, "c": 19.726}, "sites": [["Ca", "4e", 0, 0, 0.1872], ["Ni", "2a", 0, 0, 0], ["Al", "8g", 0, 0.5, 0.0664], ["Si", "4e", 0, 0, 0.3487]], "relaxed_in": "r²SCAN", "starting_structure": "a calculated one, made by putting other elements into a structure from the Materials Project or the Crystallography Open Database and relaxing it with the learned potential PET-OMat"}, "ground_state": {"method": "r²SCAN", "program": "dft", "energy_above_hull_meV_per_atom": 0, "magnetic_order": "none"}, "notes_on_the_results": {"notes": ["The free electrons' plasma energy is 2.26 eV (2.6 across c and 1.4 along c). The plasmon is given for light polarised across c, where the crystal conducts best. That polarisation's ε₁ first rises through zero at 0.62 eV, but with an ε₂ of 26 that is too damped to count as a plasmon. The lowest zero that is sharp, or has little loss, is the plasmon at 15.07 eV.", "Up to 8 eV, the mean ε₂ of the transitions between bands has a local peak of 28 at 2.5 eV. For light polarised across c, the ε₂ of the transitions between bands is already over 1 at 0.3 eV, the lowest energy that is looked at, so no onset is given. A clear window, in which it stays under 1 just above the plasmon, is looked for only where the plasmon lies under 5 eV.", "At 633 nm, by axis, ε is 15 + 15i across c and 21 + 32i along c. Depending on the polarisation, it reflects 44% across c and 57% along c, a contrast of 12 points by the unrounded values.", "Between 0.5 and 5 eV, a small sphere of it in water absorbs with its most prominent peak at 1.23 eV, where its cross-section for each volume is 5.2 μm² per μm³ and ε is 4.6 + 12i for the polarisation that absorbs most. By 5 eV that cross-section has risen further, to 62. The sphere's plasmon needs ε₁ near −3.5 and a small ε₂.", "From 3.51 eV to 4.10 eV, ε₁ is negative for one polarisation and positive for another, and that is the widest of several such stretches. But to count as hyperbolic it has to be larger in size than ε₂ in both, and no such range is 0.05 eV wide. Within that stretch it comes nearest at 3.87 eV, where ε is −4.2 + 17i across c and 3.6 + 15i along c."]}, "run_times": {"this_property": ["r²SCAN single point with independent-particle optics (9 atoms, 512 k-points, 65 empty bands): 6.5 min on 4 vCPUs (AMD EPYC)."]}}